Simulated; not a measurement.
{"formula": "Sr2LaOsO6", "space_group": "P2_1/c", "property": "Mössbauer parameters", "of": {"nucleus": "189Os"}, "method": {"name": "r²SCAN", "program": "dft", "known_error": "These runs use the DFT code's usual PAW data, as the ground state did."}, "notes": ["The parameters are for atoms at rest. Velocities are for the γ ray of 36.2 keV. The coupling is eQVzz, for the ground level's tabulated quadrupole moment Q of +860 mb (Stone, IAEA, INDC(NDS)-0833, 2021).", "The hyperfine field rests on the calculated magnetic order, leaves out its orbital and dipolar parts, which can be as large, and isn't given as a value. It has hardly been tested at this nucleus, and may be several times off.", "The isomer shift is against a source of ¹⁸⁹Ir, from the density at the nucleus by a straight line that is fitted to the measured shifts of 5 sites. So few sites, none of them in an alloy, make the known error itself unsure, and three of them are complex ions, which we calculated in salts of our own choice. We haven't compared this nucleus's calculated couplings with measured ones.", "Spin–orbit coupling is left out, which can move the gradients at and beside Os. In our tests it moved some heavy elements' by next to nothing, and Bi's in Bi₂Se₃ by over half.", "The gradients are those of the magnetic state, whose order, uneven filling of the orbitals or slight distortion can give a site a gradient or an asymmetry that the structure's symmetry forbids.", "The gradient at Os depends on how its open d shell is filled, which spin–orbit coupling, left out here, can change. In our tests on four salts of Fe with nearly degenerate d orbitals, the splittings were mostly 1.6 to 3 times too large.", "The remaining notes are on the crystal's structure and ground state.", "With spin–orbit coupling a gap in r²SCAN is usually too narrow, so it needn't be nearer the real one than the gap without.", "The magnetic orders were compared without spin–orbit coupling, which is strong on Os, and can change which is lowest.", "r²SCAN can choose the wrong magnetic order, or give one to a crystal that really has none."], "caution": "The crystal's structure or ground state is in some doubt; see the notes after the results.", "values": {"sites": {"Os": {"isomer_shift_mm_per_s": -0.09, "quadrupole_coupling_mm_per_s": 1.55, "Vzz_1e21_V_per_m2": 2.17, "asymmetry": 0.64, "Vzz_axis": "at 71° to its shortest bond (to O)", "contact_hyperfine_field_T": null}}}, "structure": {"cell": {"a": 5.87, "b": 6.017, "c": 10.167, "beta": 124.53}, "sites": [["Sr", "4e", 0.2638, 0.0467, 0.75], ["La", "2a", 0, 0, 0], ["Os", "2d", 0.5, 0, 0.5], ["O", "4e", 0.1819, 0.0343, 0.2757], ["O", "4e", 0.2773, 0.6857, 0.0467], ["O", "4e", 0.375, 0.2309, 0.0543]], "relaxed_in": "r²SCAN", "starting_structure": "a calculated one from the Open Quantum Materials Database"}, "ground_state": {"method": "r²SCAN", "program": "dft", "energy_above_hull_meV_per_atom": 6, "magnetic_order": "antiferromagnetic"}, "notes_on_the_results": {"notes": ["At Os the calculation gives a contact hyperfine field of size 104.3 T.", "By Löwdin's projections in the DFT code, Os's d orbitals hold 5.68 electrons, and dxy + dx²−y² − (dxz + dyz)/2 − dz² is −0.01, with z along the axis of Vzz. These counts move charge from anions to cations, so they compare only between sites with like neighbours, and to about 0.03 electron. A positive imbalance makes Vzz more positive, but uneven p orbitals, which aren't counted, often outweigh it.", "The remaining notes are on the crystal's structure and ground state.", "Without a U, the gap in r²SCAN of a compound with moments on an open d shell can be several times too narrow."]}, "run_times": {"this_property": ["r²SCAN single point with electric field gradients (20 atoms, 140 k-points, spin-polarised): 3.3 min on 4 vCPUs (Intel Xeon).", "r²SCAN single point (20 atoms, 140 k-points, spin-polarised): 69 s on 16 vCPUs (Intel Xeon).", "Together these used 32 vCPU-minutes."]}}